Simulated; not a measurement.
{"formula": "Ba2MnPd3Sb4", "space_group": "P-4m2", "property": "magnetic ground state among collinear orders", "method": {"name": "r²SCAN+rVV10", "program": "dft", "known_error": "On metals of V to Ni other than oxides and halides in our tests, it told rightly whether a magnet has a net moment or is an antiferromagnet in 82 of 96, made strong magnets' net moments 14% too large on average, and gave moments to 13 of 22 that have no magnetic order. Its competing phases and elements may have used any of our builds. Put on one zero, their energies agreed within 0.13 meV per atom in nine of ten, but about one magnetic run in fifty ended in another state."}, "notes": ["The moments are spins alone, and a site's is that within a sphere whose radius is about 0.4 of its atom's shortest bond.", "A label such as Pd1 counts that element's sites, in the structure's order.", "The values with spin–orbit coupling rest on a further run, with no atom moved and the spins started along c. All the others leave it out.", "Plain r²SCAN's moments in the antiferromagnetic metals that we tested were about right where the measured ones are large, but 1 to 2 μB too high where those are about 2 μB or less. Plain r²SCAN also gives moments, small or large, to many metals that have no magnetic order."], "caution": "Some of these results are doubtful; see the notes after them.", "values": {"magnetic_order": "antiferromagnetic", "kind_of_order_is_decided_in_this_method": false, "net_moment_μB_per_formula_unit": 0.0, "site_moments_μB": {"Mn": [4.13, -4.13], "Pd1": [0.05, -0.05], "Sb3": [0.08, -0.08]}, "with_spin_orbit": {"sizes_of_spin_moments_μB": {"Mn": 4.14}}, "without_it_on_the_same_k_points": {"sizes_of_spin_moments_μB": {"Mn": 4.14}}, "list_of_orders": [{"order": "parallel spins", "energy_meV_per_magnetic_atom": 0}, {"order": "the ground state's order (spins opposed in none of the Mn–Mn pairs at 4.71 Å and all at 11.04 Å)", "energy_meV_per_magnetic_atom": 1.3}, {"order": "spins opposed in 1/4 of the Mn–Mn pairs at 4.71 Å and none at 11.04 Å", "energy_meV_per_magnetic_atom": 29}, {"order": "spins opposed in half of the Mn–Mn pairs at 4.71 Å and none at 11.04 Å", "energy_meV_per_magnetic_atom": 52}, {"order": "spins opposed in all of the Mn–Mn pairs at 4.71 Å and none at 11.04 Å", "energy_meV_per_magnetic_atom": 67}]}, "structure": {"cell": {"a": 4.713, "c": 11.041}, "sites": [["Ba", "2g", 0, 0.5, 0.2501], ["Mn", "1a", 0, 0, 0], ["Pd", "1b", 0.5, 0.5, 0], ["Pd", "2g", 0, 0.5, 0.6214], ["Sb", "1c", 0.5, 0.5, 0.5], ["Sb", "1d", 0, 0, 0.5], ["Sb", "2g", 0, 0.5, 0.8694]], "relaxed_in": "r²SCAN+rVV10", "starting_structure": "a calculated one from the Alexandria database"}, "ground_state": {"method": "r²SCAN+rVV10", "program": "dft", "energy_above_hull_meV_per_atom": 0}, "notes_on_the_results": {"notes": ["By their coarse meshes of k-points, the list's energies can be several meV off.", "The magnetic order is undecided, since the lowest states are too close to rank with confidence. One of them has a net moment of 4.1 μB per formula unit, and the values are for another. Spins are parallel out to 10.54 Å, and opposed in all of the Mn–Mn pairs at 11.04 Å and in all at 12.01 Å. The spins form alternating (001) layers, 11.0 Å apart.", "This is the lowest state found from seven collinear starts. The list's distances and energies, per Mn, are from rougher runs with fewer k-points, on the structure relaxed from parallel spins. With the full k-points, and relaxed only where that promised a gain, this state lies 2.4 meV per Mn below parallel spins. Relaxing this order promised next to no gain, so its structure is the one to which the parallel start relaxed. The list leaves out further states, from +58 up."]}}